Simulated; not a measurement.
{"formula": "Na2MoF5", "space_group": "C2/c", "property": "refractive index and optical absorption", "method": {"name": "r²SCAN+U by independent particles, moved to HSE06's gap, without excitons, local fields, phonons or spin–orbit coupling", "program": "dft", "known_error": "We have no test on magnets, and in our tests on 54 other crystals with direct gaps over 1.2 eV, it missed the refractive index measured below the gap by 3% on average."}, "notes": ["In a magnet one shift for all transitions is crude, and those within an ion's own shell, which colour many such crystals, are missing.", "The onsets share the error of HSE06's gap. In our one test on a magnet of a 4d or 5d metal HSE06's gap was about 2 eV wider than the measured one, and in 44 magnetic insulators of 3d metals it missed by 0.7 eV on average.", "The remaining notes are on the crystal's structure and ground state.", "The gap in r²SCAN+U may be too narrow, but a U on Mo or W can also open a gap in a crystal that is really a metal.", "r²SCAN+U can choose the wrong magnetic order, or give one to a crystal that really has none."], "caution": "Some of these results are doubtful; see the notes after them.", "structure": {"cell": {"a": 11.608, "b": 5.635, "c": 7.592, "beta": 112.76}, "sites": [["Na", "8f", 0.1369, 0.4918, 0.2448], ["Mo", "4a", 0, 0, 0], ["F", "4e", 0, 0.8332, 0.25], ["F", "8f", 0.0709, 0.3182, 0.4552], ["F", "8f", 0.1738, 0.1405, 0.1415]], "relaxed_in": "r²SCAN+U (U = 2.7 eV on Mo)", "starting_structure": "a calculated one from the Alexandria database"}, "values": {"refractive_index_at_long_wavelengths": 1.47, "electronic_permittivity": 2.15, "refractive_index_at_589_nm": 1.48, "refractive_index_at_589_nm_by_polarisation": {"at 9° from c": 1.47, "nearly perpendicular to the bc plane": 1.48, "along b": 1.49}, "birefringence_at_long_wavelengths": 0.022, "birefringence_at_589_nm": 0.021, "abbe_number": 57, "onset_of_direct_absorption_at_1_per_μm_eV": 4.7, "onset_above_band_gap_eV": 0.72, "onset_of_direct_absorption_at_10_per_μm_eV": 7.99, "direct_absorption_at_589_nm_per_μm": 0, "efficiency_of_an_ideal_solar_cell_0.5_μm_thick_by_direct_absorption_percent": 0.0}, "ground_state": {"method": "r²SCAN+U", "program": "dft", "energy_above_hull_meV_per_atom": 11, "magnetic_order": "ferromagnetic", "kind_of_order_is_decided_in_this_method": false}, "notes_on_the_results": {"notes": ["Every transition is moved up by 0.05 eV, which makes the least direct gap 4.02 eV, as in HSE06. The band gap in HSE06 is 3.98 eV, and without phonons nothing is absorbed between the two.", "The transition across r²SCAN+U's least direct gap, at Γ, is forbidden or nearly so: its Kane energy 2|p|²/m is under 0.01 eV. No transition at that point up to 3.0 eV higher has a mean Kane energy of 1 eV.", "Direct absorption that is under 1 per μm, but can still matter in a thick piece, begins at the least direct gap of 4.02 eV.", "Some polarisation reaches 1 per μm at 4.60 eV, but from 6.09 to 7.31 eV none does, and only at 7.58 eV do they all. The first polarisation lies at 3° from c and the last perpendicular to the bc plane, 88° apart. In between, the strongest absorption falls back to 0.22 per μm, at 6.38 eV.", "Up to 11 eV, the mean ε₂, smoothed by 0.1 eV, has peaks of 3.2 at 9.7 eV and 2.4 at 10.7 eV.", "A weaker band lies below the main absorption, and the onset at 1 per μm may be either's.", "The remaining notes are on the crystal's structure and ground state.", "The magnetic order is undecided, since the lowest states are too close to rank with confidence."]}, "run_times": {"this_property": ["HSE06 single point with band energies (16 atoms, 30 k-points, bands at 7 k-points, spin-polarised): 54 s on 16 vCPUs (Intel Xeon).", "PBEsol+U single point (16 atoms, 12 k-points, spin-polarised): 12 s on 4 vCPUs (Intel Xeon).", "HSE06 single point (16 atoms, 30 k-points, spin-polarised): 37 s on 16 vCPUs (Intel Xeon).", "r²SCAN+U single point with independent-particle optics (16 atoms, 240 k-points, 120-point k-mesh for the optics, 129 bands, k·p interpolation between the k-points, spin-polarised): 78 s on 16 vCPUs (Intel Xeon).", "r²SCAN+U single point with independent-particle optics (16 atoms, 240 k-points, 1 k-point for the optics, 39 empty bands, spin-polarised): 42 s on 16 vCPUs (Intel Xeon).", "Together these used 57 vCPU-minutes."]}}